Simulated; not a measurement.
{"formula": "Ba8AsP3Br4", "space_group": "R-3m", "property": "electric field gradients and quadrupole couplings", "method": {"name": "r²SCAN+rVV10", "program": "dft", "known_error": "In our tests on 74 crystals, 83 quadrupole couplings of various elements lay typically 10% from the measured ones, and within 25% four times in five, though small ones can be far off."}, "notes": ["The gradients are for atoms at rest. Vzz is the tensor's principal value of largest size. A coupling is the size of eQVzz/h, for the isotope's tabulated quadrupole moment Q (Stone, IAEA, INDC(NDS)-0833, 2021). A site's number counts its element's sites in the structure's order.", "The remaining notes are on the crystal's structure and ground state.", "The gap in r²SCAN+rVV10 is typically 20 to 30% too narrow, by our tests."], "structure": {"cell": {"a": 9.394, "c": 23.334}, "sites": [["Ba", "6c", 0, 0, 0.2615], ["Ba", "18h", 0.165, 0.835, 0.5944], ["As", "3a", 0, 0, 0], ["P", "9e", 0.5, 0, 0], ["Br", "3b", 0, 0, 0.5], ["Br", "9d", 0.5, 0, 0.5]], "relaxed_in": "r²SCAN+rVV10", "starting_structure": "a calculated one from the Alexandria database"}, "values": {"sites": {"Ba1": {"Vzz_1e21_V_per_m2": 4.23, "asymmetry": 0.0, "isotope": "137Ba", "quadrupole_coupling_size_MHz": 24.1, "highest_NQR_line_MHz": 12.1}, "Ba2": {"Vzz_1e21_V_per_m2": 4.11, "asymmetry": 0.12, "isotope": "137Ba", "quadrupole_coupling_size_MHz": 23.4, "highest_NQR_line_MHz": 11.7}, "As": {"Vzz_1e21_V_per_m2": 3.25, "asymmetry": 0.0, "isotope": "75As", "quadrupole_coupling_size_MHz": 24.4, "highest_NQR_line_MHz": 12.2}, "P": {"Vzz_1e21_V_per_m2": 1.3, "asymmetry": 0.11}, "Br1": {"Vzz_1e21_V_per_m2": -1.59, "asymmetry": 0.0, "Vzz_axis": "along c", "isotope": "79Br", "quadrupole_coupling_size_MHz": 11.9, "highest_NQR_line_MHz": 5.94}, "Br2": {"Vzz_1e21_V_per_m2": -1.97, "asymmetry": 0.26, "Vzz_axis": "at 49° to its shortest bond (to Ba)", "isotope": "79Br", "quadrupole_coupling_size_MHz": 14.7, "highest_NQR_line_MHz": 7.44}}}, "ground_state": {"method": "r²SCAN+rVV10", "program": "dft", "energy_above_hull_meV_per_atom": 1, "magnetic_order": "none"}, "notes_on_the_results": {"notes": ["By Löwdin's projections, Br1's p orbital along the axis of Vzz holds 1.80 electrons, and the two across it 1.81 each on average; Br2's p orbital along the axis of Vzz holds 1.81 electrons, and the two across it 1.81 each on average. These counts move charge from anions to cations, so they compare only between sites with like neighbours, and to about 0.03 electron. In our tests an imbalance of under 0.2 electron followed the gradient poorly."]}, "run_times": {"this_property": ["r²SCAN+rVV10 single point with electric field gradients (16 atoms, 4×4×4 k-mesh): 16 s on 4 vCPUs (AMD EPYC).", "r²SCAN+rVV10 single point (16 atoms, 4×4×4 k-mesh): 20 s on 4 vCPUs (AMD EPYC).", "Together these used 2.4 vCPU-minutes."]}}